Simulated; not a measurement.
{"formula": "Ba3SrAu", "space_group": "Cm", "property": "Bader charges", "method": {"name": "r²SCAN, with Bader's analysis of the density", "program": "our DFT code", "known_error": "In our tests on over 100 crystals, our DFT code's and VASP's mean charges of an element differed by 0.01 e in the median, and by about 0.3 e at most, in perchlorates, where our DFT code's match a calculation with all the electrons."}, "notes": ["Sites are numbered by element in the order of the structure's list, and are given only where an element's atoms differ by 0.05 e or more.", "A Bader charge is not an oxidation state: in a salt it's usually smaller, and in an alloy it also counts how the atoms share the space.", "Our own script averages the atoms' charges, and gives any maximum of the density on a bond between two like atoms of a non-metal or metalloid to those atoms.", "The values leave out spin–orbit coupling.", "The remaining notes are on the crystal's structure and ground state.", "r²SCAN can give a metal moments that are too large, or that the real one lacks, and can choose the wrong order."], "caution": "Some of these results are doubtful; see the notes after them.", "structure": {"cell": {"a": 15.072, "b": 4.393, "c": 16.255, "beta": 108.48}, "sites": [["Ba", "2a", 0, 0, 0], ["Ba", "2a", 0.0112, 0, 0.5967], ["Ba", "2a", 0.2207, 0, 0.4906], ["Ba", "2a", 0.3492, 0, 0.7487], ["Ba", "2a", 0.6434, 0, 0.2335], ["Ba", "2a", 0.6575, 0, 0.8412], ["Sr", "2a", 0.3118, 0, 0.0911], ["Sr", "2a", 0.4355, 0, 0.3412], ["Au", "2a", 0.6879, 0, 0.6416], ["Au", "2a", 0.9629, 0, 0.1974]], "relaxed_in": "r²SCAN", "starting_structure": "a calculated one from the Alexandria database"}, "values": {"mean_charges_e": null}, "ground_state": {"method": "r²SCAN", "program": "our DFT code", "energy_above_hull_meV_per_atom": 17, "magnetic_order": "ferromagnetic", "kind_of_order_is_decided_in_this_method": false}, "notes_on_the_results": {"notes": ["A run for this analysis departs from the ground state's: a moment differs by 0.23 μB. So one of the two isn't converged, or they are in different states. For that reason its figures, which follow, don't count as the crystal's values.", "Bader charges, in e, as each element's mean: Ba +0.50, Sr +0.48 and Au −1.99.", "Where an element's atoms differ, their charges by site are: Ba1 +0.27, Ba2 +0.67, Ba3 +0.57, Ba4 +0.61, Ba5 +0.69, Ba6 +0.22, Au1 −1.87 and Au2 −2.12.", "The atoms' regions have mean volumes, in Å³, of: Ba 51.5, Sr 48.2 and Au 52.6.", "The remaining notes are on the crystal's structure and ground state.", "The magnetic order is undecided, since a rougher run with opposed spins, which are slight within the atomic spheres, ended near or below parallel spins and wasn't followed up."]}, "run_times": {"this_property": ["Our DFT code, r²SCAN single point with Bader charges (10 atoms, 225 k-points, spin-polarised): 18 min on 16 vCPUs (AMD EPYC)."]}}